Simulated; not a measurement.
{"formula": "CsTl2BiBr6", "space_group": "R3", "property": "refractive index and optical absorption", "method": {"name": "r²SCAN+rVV10 by independent particles, moved to HSE06's gap, without excitons, local fields, phonons or spin–orbit coupling", "program": "dft", "known_error": "In our tests on 54 crystals with direct gaps over 1.2 eV, it missed the refractive index measured below the gap by 3% on average, while Abbe numbers were about a quarter too high, and absorption near the edge was often only half the measured."}, "notes": ["If p, d or f levels of Tl and Bi form a band edge, spin–orbit coupling mixes them, which can brighten a weak or forbidden transition, though not one that parity forbids.", "The onsets share the error of HSE06's gap. In our tests on ten halides of Tl or Pb, HSE06 without spin–orbit coupling missed the measured gap by 0.3 eV on average, either way.", "In our tests on five halides of Tl or Pb, HSE06's gap with the coupling was 0.4 to 1.0 eV narrower than the measured one.", "Coordinates of k are in the reciprocal axes of the conventional cell.", "The remaining notes are on the crystal's structure and ground state.", "Without spin–orbit coupling, the gap in r²SCAN+rVV10 of a compound of Pb, Bi or Po can be far wider than the real one, as it is in PbTe and Bi₂Te₃.", "With spin–orbit coupling a gap in r²SCAN+rVV10 is usually too narrow, so it needn't be nearer the real one than the gap without."], "caution": "Some of these results are doubtful; see the notes after them.", "structure": {"cell": {"a": 8.312, "c": 20.273}, "sites": [["Cs", "3a", 0, 0, 0], ["Tl", "3a", 0, 0, 0.209], ["Tl", "3a", 0, 0, 0.737], ["Bi", "3a", 0, 0, 0.5269], ["Br", "9b", 0.0606, 0.3633, 0.1161], ["Br", "9b", 0.089, 0.7085, 0.2839]], "relaxed_in": "r²SCAN+rVV10", "starting_structure": "a calculated one from the Alexandria database"}, "values": {"refractive_index_at_long_wavelengths": 2.01, "electronic_permittivity": 4.05, "refractive_index_at_589_nm": 2.1, "refractive_index_at_589_nm_by_polarisation": {"across c": 2.11, "along c": 2.09}, "birefringence_at_long_wavelengths": 0.014, "birefringence_at_589_nm": 0.016, "abbe_number": 15, "onset_of_direct_absorption_at_1_per_μm_eV": 3.9, "onset_above_band_gap_eV": 0.09, "onset_of_direct_absorption_at_10_per_μm_eV": 4.22, "direct_absorption_at_589_nm_per_μm": 0, "efficiency_of_an_ideal_solar_cell_0.5_μm_thick_by_direct_absorption_percent": 0.1}, "ground_state": {"method": "r²SCAN+rVV10", "program": "dft", "energy_above_hull_meV_per_atom": 74, "magnetic_order": "none"}, "notes_on_the_results": {"notes": ["Every transition is moved up by 0.45 eV, which makes the least direct gap 3.90 eV, as in HSE06. The band gap in HSE06 is 3.82 eV, and without phonons nothing is absorbed between the two.", "The transition across r²SCAN+rVV10's least direct gap, at a point near k = (0.17, −0.11, 0.68), is weak: its Kane energy 2|p|²/m is 0.49 eV, as a mean over polarisations (0.45 across c and 0.57 along c). The first transition at that point whose mean Kane energy is 1 eV or more lies 0.70 eV higher.", "Up to 11 eV, the mean ε₂, smoothed by 0.1 eV, has peaks of 8.8 at 5.7 eV and 2.9 at 9.7 eV.", "Spin–orbit coupling, which is left out, narrows the least direct gap by 1.10 eV, and may move the onsets by as much. A solar cell's efficiency could be far from this one.", "The remaining notes are on the crystal's structure and ground state.", "The crystal's relaxation moved far from the starting structure."]}, "run_times": {"this_property": ["HSE06 single point with band energies (10 atoms, 16 k-points, bands at 4 k-points): 40 s on 16 vCPUs (Intel Xeon).", "r²SCAN+rVV10 single point with independent-particle optics (10 atoms, 50 k-points, 114 bands, k·p interpolation between the k-points): 78 s on 4 vCPUs (Intel Xeon).", "r²SCAN+rVV10 single point with independent-particle optics (10 atoms, 50 k-points, 1 k-point for the optics, 27 empty bands): 58 s on 4 vCPUs (Intel Xeon).", "Together these used 20 vCPU-minutes."]}}